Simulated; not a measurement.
{"reaction": "BH2(NCO) → BH2 + NCO", "what": "Loss of NCO from (isocyanato)borane as a radical, in the gas", "ligands": {"NCO": "isocyanato"}, "about": "Each species is calculated as one uncharged molecule in vacuum, in its lowest form found, whatever its form in a real solid, liquid or vapour. Molecules are chosen to fill series, and some have never been made.", "series": ["Loss of NCO from MH2(NCO) as a radical, in the gas", "Loss of X from BH2X as a radical, in the gas", "Loss of NCO from B(NCO)Z2 as a radical, in the gas"], "method": {"program": "The DFT code, in Gaussian basis sets, with all electrons and scalar relativity (X2C).", "structures": "Shapes, conformers and spins were searched with the learned potential OrbMol-v2. The lowest few of each spin were then relaxed in PBE0-D3(BJ), which also gave the harmonic vibrations. That used x2c-TZVPPall on C and H, and the energies' basis on other atoms.", "energies": "Single points on those structures, each with a search for lower electronic states, in x2c-TZVPPall (quadruple zeta from K on) with added diffuse functions, and with no counterpoise correction. Open shells are unrestricted, and so is a singlet where that lowers it. Each species has the spin that is lowest in ωB97M-V, which is the main method. ωB97M(2) is a double hybrid.", "CCSD(T)": "On restricted Hartree–Fock orbitals, in x2c-TZVPPall, plus MP2's change on going to x2c-QZVPPall with added diffuse functions. Hf to Hg instead have cc-pwCVTZ-PP and cc-pwCVQZ-PP, with core potentials. The valence is correlated, with any shells just under it, and the rest is frozen. It isn't extrapolated to a complete basis.", "thermal_terms": "An ideal gas at 1 bar, of rigid rotors with PBE0-D3(BJ)'s unscaled harmonic vibrations. The entropy of modes under about 100 cm⁻¹ is damped by Grimme's formula. Only one conformer counts, so entropies and free energies of floppy molecules are rough. All the methods share these terms, and the spin–orbit shift.", "charges_and_bond_orders": "Intrinsic charges and spin populations come from the DFT code's own form of intrinsic atomic orbitals, and bond orders are Wiberg–Mayer indices in similar orbitals.", "spin_orbit_coupling": "Only degenerate radicals' first-order lowering is counted, from their PBE0 orbitals, or for a free atom from the DFT code's built-in PBE atom."}, "check_against_measurements": "This reaction counts as unchecked, as the check had too few cases like it. On 36 measured main-group bond enthalpies (nearly all to H, halogens or alkyls, and none of them to Ga or In), ωB97M-V is off by a mean of 10 kJ/mol (3.1%), and passes the marks that were set beforehand.", "check_of_the_search": "Of 139 random reactions that were searched again, with 2.5 times the effort and other random starts, 0 of 263 species and 2 of 32 saddles came out over 4 kJ/mol lower. The largest fall in a barrier was 41 kJ/mol (13%). The reaction enthalpies moved by a mean of 0.1 kJ/mol (0.04%). That leaves out 1 whose repeat hadn't ended.", "products_less_reactants": {"enthalpy_at_298_K_kJ_per_mol": {"ωB97M-V": 579.5, "PBE0-D3(BJ)": 573.9, "r²SCAN-D4": 559.2, "ωB97M(2)": 578.5, "CCSD(T)": 567.4}, "agreement": "The 5 values agree on its sign. They span 20 kJ/mol, or 3% of ωB97M-V's.", "its_parts_kJ_per_mol": {"ωB97M-V electronic energy": 599.4, "spin–orbit shift": -0.5, "PBE0-D3(BJ) zero-point energy": -24.8, "heating to 298 K": 5.3}, "PBE0-D3(BJ)_entropy_at_298_K_J_per_mol_K": 145, "ωB97M-V_Gibbs_energy_at_1_bar_kJ_per_mol": {"298 K": 536, "500 K": 506, "700 K": 475}, "D3(BJ)_dispersion's_part_of_PBE0's_value_kJ_per_mol": 3.1}, "the_broken_bond_in_PBE0-D3(BJ)": {"ligand": "NCO", "distances_Å": {"B–N": 1.404}, "bond_order": 1.19, "relaxed_force_constant_N_per_m": 525, "ligand's_intrinsic_charge_e": -0.16, "ligand's_Bader_charge_e": -0.79, "electronic_energy_to_part_the_unrelaxed_fragments_kJ_per_mol": 598, "their_relaxation_afterwards_kJ_per_mol": {"the rest": -2, "the ligand": -4}}, "ceilings_on_the_rate": {"method": "A rough ceiling, as no path was searched: the equilibrium constant, times the rate at which the two products would rejoin if every collision of hard spheres 5 Å across did so, and at most kT/h. A barrier to rejoining, a change of spin or the need to line up makes the real rate lower, perhaps by powers of ten. It's the forward rate alone, in the high-pressure limit, so a small molecule at a reactor's pressure can be far slower, and a surface far faster. The rates aren't checked against measurements, and an error of 10 kJ/mol changes one 8-fold at 300 °C. The methods share their entropies, whose error can be tenfold too, and isn't in the spread.", "200 °C": {"log10_of_the_rate_per_s": {"ωB97M-V": -46.2, "PBE0-D3(BJ)": -45.6, "r²SCAN-D4": -44.0, "ωB97M(2)": -46.1, "CCSD(T)": -44.9}, "spread_across_methods_in_powers_of_ten": 2.2, "in_ωB97M-V": {"set_by": "the products' parting", "ΔH_kJ_per_mol": 581, "log10_of_the_prefactor_of_exp(−ΔH/RT)_per_s": 17.9}}, "300 °C": {"log10_of_the_rate_per_s": {"ωB97M-V": -35.0, "PBE0-D3(BJ)": -34.5, "r²SCAN-D4": -33.2, "ωB97M(2)": -34.9, "CCSD(T)": -33.9}, "spread_across_methods_in_powers_of_ten": 1.8, "in_ωB97M-V": {"set_by": "the products' parting", "ΔH_kJ_per_mol": 581, "log10_of_the_prefactor_of_exp(−ΔH/RT)_per_s": 17.9}}, "400 °C": {"log10_of_the_rate_per_s": {"ωB97M-V": -27.2, "PBE0-D3(BJ)": -26.7, "r²SCAN-D4": -25.6, "ωB97M(2)": -27.1, "CCSD(T)": -26.2}, "spread_across_methods_in_powers_of_ten": 1.6, "in_ωB97M-V": {"set_by": "the products' parting", "ΔH_kJ_per_mol": 581, "log10_of_the_prefactor_of_exp(−ΔH/RT)_per_s": 17.9}}}, "species": [{"species": "BH2(NCO)", "name": "(isocyanato)borane", "formula": "CH2BNO", "spin": "singlet", "starts_relaxed": {"by the learned potential": 24, "by DFT, until clearly higher": 3}, "in_PBE0-D3(BJ)": {"bonds_to_the_centre": [{"ligand": "H", "count": 2, "distances_Å": {"B–H": 1.192}, "bond_order": 0.97, "relaxed_force_constant_N_per_m": 380, "ligand's_intrinsic_charge_e": 0.03}, {"ligand": "NCO", "count": 1, "distances_Å": {"B–N": 1.404}, "bond_order": 1.19, "relaxed_force_constant_N_per_m": 525, "ligand's_intrinsic_charge_e": -0.16}], "angles_degrees": {"H–B–H": [122], "H–B–N": [119]}, "centre's_charge_e": {"intrinsic": 0.12, "Bader": 2.03}, "dipole_moment_D": 1.03, "highest_filled_level_eV": -8.4, "orbital_gap_eV": 6.45, "zero_point_energy_kJ_per_mol": 89.3, "entropy_at_298_K_J_per_mol_K": 281, "strongest_harmonic_infrared_bands_[cm⁻¹,km/mol]": [[1251, 76], [1606, 64], [2420, 1591], [2591, 79], [2683, 118]], "atoms_Å": "B 0.000 0.000 0.000; H 0.288 -1.135 -0.223; H 0.688 0.911 -0.352; O -2.922 1.456 1.767; C -2.050 0.905 1.233; N -1.188 0.269 0.699"}}, {"species": "BH2", "name": "boron dihydride", "formula": "H2B", "spin": "doublet", "⟨S²⟩_in_ωB97M-V": 0.751, "starts_relaxed": {"by the learned potential": 8, "by DFT, until clearly higher": 3}, "in_PBE0-D3(BJ)": {"bonds_to_the_centre": [{"ligand": "H", "count": 2, "distances_Å": {"B–H": 1.191}, "bond_order": 1.0, "relaxed_force_constant_N_per_m": 385, "ligand's_intrinsic_charge_e": 0.03}], "angles_degrees": {"H–B–H": [129]}, "centre's_charge_e": {"intrinsic": -0.07, "Bader": 1.27}, "centre's_intrinsic_spin_population": 1.02, "dipole_moment_D": 0.5, "highest_filled_level_eV": -6.16, "orbital_gap_eV": 3.82, "zero_point_energy_kJ_per_mol": 37.8, "entropy_at_298_K_J_per_mol_K": 194, "strongest_harmonic_infrared_bands_[cm⁻¹,km/mol]": [[978, 8], [2583, 14], [2755, 93]], "atoms_Å": "B 0.000 0.000 0.000; H -1.164 -0.142 0.206; H 0.718 -0.601 -0.736"}}, {"species": "NCO", "name": "the neutral radical of the isocyanato ligand", "formula": "CNO", "smiles": "[N]=C=O", "spin": "doublet", "⟨S²⟩_in_ωB97M-V": 0.764}], "run_times": ["search over shapes, conformers and spins, with the learned potential OrbMol-v2, 3 runs (3 to 6 atoms): 10 to 22 s each on 4 vCPUs (AMD EPYC).", "PBE0-D3(BJ) relaxations and vibrations, in the DFT code, 3 runs (3 to 6 atoms): 30 to 72 s each on 4 vCPUs (AMD EPYC, Intel Xeon).", "single points in four functionals, with PBE0's charges and bond orders, in the DFT code, 3 runs (3 to 6 atoms): 19 to 36 s each on 4 vCPUs (AMD EPYC).", "CCSD(T) in a triple-zeta basis, and MP2 in a quadruple-zeta one, in the DFT code (6 atoms): 14 s on 8 vCPUs (AMD EPYC).", "CCSD(T) in a triple-zeta basis, and MP2 in a quadruple-zeta one, in the DFT code, 2 runs (3 atoms): 8 to 20 s each on 4 vCPUs (AMD EPYC).", "PBE0-D3(BJ) single points of the two unrelaxed fragments, in the DFT code (3 atoms): 13 s on 4 vCPUs (AMD EPYC)."]}